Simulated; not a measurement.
{"formula": "CuFeS2", "space_group": "I-42d", "property": "relaxed structure and ground state", "method": {"name": "r²SCAN+D3", "program": "dft", "in_general": "The crystal is relaxed with density functional theory in a plane-wave PAW code, using r²SCAN+D3, with spin. That is r²SCAN, a meta-GGA functional, with the D3(BJ) correction for dispersion forces. DFT starts from a learned potential's guess (PET-MAD or PET-OMat) where that lies near the starting structure, and from the starting structure too where the guess goes far. A few collinear magnetic orders are tried wherever a moment survives, and the relaxation keeps the starting symmetry unless such an order lowers it. All this is at 0 K, for perfectly ordered crystals, without zero-point energy, spin–orbit coupling or a Hubbard U. D3 adds an attraction between pairs of atoms, whose strength goes by their elements and their numbers of neighbours. It is used with Becke–Johnson damping and without its three-body term. D4 has one, but its pair terms differ too, since they depend on charges and have other fitted numbers. In the binding between layers, chains or molecules, that difference outweighed the triples in about half of 38 crystals that we compared. For some elements the pairs' strength can change abruptly with the number of neighbours, which put steps of up to 75 meV per atom in the energies of their measured crystals as we scaled the cells. Such steps turned up with Cr, Mn, Fe, Co, Ni, Ge, Mo, Tc, Ru, Pd, In, Sn, W, Re, Tl and Pb, though seldom with some of them."}, "notes": ["The dispersion term of r²SCAN+D3 can change abruptly with an atom's number of neighbours. As we scaled measured crystals' cells, this put steps of up to 43 meV per atom in the energies of some with Fe. We didn't check this crystal or its elements' references for such a step. One could make its cell and energy wrong."], "caution": "Some of these results are doubtful; see the notes after them.", "values": {"volume_Å3_per_atom": 17.67, "density_g_per_cm3": 4.31, "formation_energy_eV_per_atom": -0.547, "band_gap_eV": 0.46, "least_direct_gap_eV": 0.7, "magnetic_order": "antiferromagnetic", "net_spin_moment_μB_per_formula_unit": 0.0, "largest_atomic_spin_moment_μB": 3.33}, "structure": {"cell": {"a": 5.232, "c": 10.329}, "sites": [["Cu", "4a", 0, 0, 0], ["Fe", "4b", 0, 0, 0.5], ["S", "8d", 0.2544, 0.25, 0.125]], "relaxed_in": "r²SCAN+D3", "starting_structure": "a measured one from the Crystallography Open Database", "before_relaxation": {"space_group": "I-42d", "cell": {"a": 5.289, "c": 10.422}, "sites": [["Cu", "4a", 0, 0, 0], ["Fe", "4b", 0, 0, 0.5], ["S", "8d", 0.2574, 0.25, 0.125]]}}, "measured": ["Measured at an unlisted temperature: a = 5.289 Å and c = 10.422 Å (Elliot, Acta Crystallographica B, 2010; COD 2104742). The relaxed volume is 3.0% smaller. In the measured cell, the relaxed fractional coordinates put every atom within 0.02 Å of its measured place."], "notes_on_the_results": {"notes": ["Relaxed CuFeS₂: space group I-42d, 8 atoms in the primitive cell, 17.67 Å³ per atom, 4.31 g/cm³", "Neighbours: Cu has 4 S at 2.27 Å [CuS₄ tetrahedron]. Fe has 4 S at 2.24 Å [FeS₄ tetrahedron]. S has 2 Fe at 2.24 Å and 2 Cu at 2.27 Å. The shortest Cu–Cu distance is 3.68 Å, Cu–Fe 3.68 Å and Fe–Fe 3.68 Å.", "Formation energy: −0.547 eV per atom, from fcc Cu (space group Fm-3m), ferromagnetic bcc Fe (space group Im-3m) and orthorhombic S₈ (space group Fddd).", "D3's coefficients for Fe aren't steady in this crystal. As its lengths go from 85% to 102%, their change moves D3's energy by 39 meV per atom, by the program s-dftd3. In our tests of HSE06+D3, crystals in which it moved by over 8 meV per atom typically came out 2% larger in volume than in r²SCAN+rVV10, and others 3% smaller. So this cell and its energy may be false.", "Magnetism: antiferromagnetic, with no net moment. Spins are opposed in all of the Fe–Fe pairs at 3.68 Å and in none at 5.23 Å. The spins form alternating (001) layers, 2.6 Å apart. The moments within atomic spheres, whose radii are about 0.4 of each atom's shortest bond and so grow with it, are Fe ±3.33 μB.", "This is the lowest state found from 11 collinear starts. On the structure relaxed from parallel spins, rougher runs with fewer k-points give the states these energies in meV per Fe, by the share of Fe–Fe pairs that are opposed: this order (all at 3.70 Å and none at 5.25 Å), −378; 3/4 at 3.70 Å and half at 5.25 Å, −308; half at 3.70 Å and none at 5.25 Å, −203; half at 3.70 Å and all at 5.25 Å, −194; parallel, 0. With each relaxed and with the full k-points, this state lies 404 meV per Fe below parallel spins. The list leaves out further states, from −121 up. In the list, the state at 0 is a metal.", "Band gap (r²SCAN+D3): 0.46 eV, indirect, from the zone-boundary point k = (0.5, 0.5, 0) to the zone-boundary point k = (0, 0, 1). The least direct gap is 0.70 eV, at the zone-boundary point k = (0.5, 0.5, 0). Here k is in the reciprocal axes of the conventional cell."], "on_the_method": {"caveats": ["D3's coefficients for Fe aren't steady in this crystal. As its lengths go from 85% to 102%, their change moves D3's energy by 39 meV per atom, by the program s-dftd3. In our tests of HSE06+D3, crystals in which it moved by over 8 meV per atom typically came out 2% larger in volume than in r²SCAN+rVV10, and others 3% smaller. So this cell and its energy may be false.", "D3's coefficients change steeply with this crystal's size, which may have given it a false cell, energy, modulus or magnetic order."]}}, "run_times": {"this_calculation": ["r²SCAN+D3 single point, 13 runs (8 atoms): from 6 s (245 k-points, light settings) to 59 s (245 k-points, spin-polarised, light settings) on 4 vCPUs, summing to 5.3 min.", "r²SCAN+D3 single point, 4 runs (16 atoms, 128 k-points, spin-polarised, light settings): 11 to 38 s each on 16 vCPUs (AMD EPYC), summing to 99 s.", "r²SCAN+D3 relaxation, 4 runs (spin-polarised): from 41 s (8 atoms, 245 k-points, 6 steps) to 85 s (8 atoms, 147 k-points, 5 steps) on 16 vCPUs, summing to 4.3 min.", "r²SCAN+D3 single point with band energies (8 atoms, 245 k-points, bands at 127 k-points, spin-polarised): 16 s on 16 vCPUs (AMD EPYC).", "r²SCAN+D3 single point with band energies (8 atoms, 245 k-points, bands at 8 k-points, spin-polarised): 57 s on 4 vCPUs (Intel Xeon).", "s-dftd3, D3 dispersion energies at several volumes (8 atoms): 2 s on 4 vCPUs (AMD EPYC).", "Together these used 2.1 vCPU-hours."]}}